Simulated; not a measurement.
{"formula": "C3H6LiO7P", "space_group": "P-1", "property": "phonon spectrum", "method": {"name": "harmonic phonons by finite displacements in r²SCAN+rVV10", "program": "The DFT code for the forces and phonopy 4.13 for the interpolation, with our own scripts for the force constants and sums", "known_error": "In our tests of r²SCAN on insulators without moments, the highest optical frequency at Γ, without any longitudinal shift, was typically 1.3% from the measured one (91 crystals) and the entropy at 298 K 1.2% (62), with nine in ten within about 6 and 4%, but one soft polar mode was 30% too low."}, "notes": ["The force constants are from frozen waves at 8 distinct wavevectors, on a superlattice that is at least 10 Å across.", "The LO–TO splitting is from Born charges and ε∞ found by perturbation theory with r²SCAN.", "The optical frequencies at Γ are without the shift of the longitudinal modes.", "The sums over the modes are given whether or not the crystal survives to each temperature, and leave out anharmonicity and thermal expansion.", "An instability between the calculated wavevectors could be missed, as could a weak one to a uniform strain.", "The Debye temperature is that of a Debye spectrum with the same mean frequency, and can lie far from the usual one, which rests on the sound waves.", "The dispersion's lines are in the reciprocal axes of the conventional cell, and run from Γ up to the wave that doubles the primitive cell. A point with * is interpolated, which is least sure for the lowest branches, and can make a real mode imaginary. At ζ = 0 the longitudinal modes have their shift for that direction. Only the lowest and the highest modes are listed, and … stands for the rest.", "Wavevectors q are in the reciprocal axes of the conventional cell.", "The remaining notes are on the crystal's structure and ground state.", "The gap in r²SCAN+rVV10 is typically 20 to 30% too narrow, by our tests."], "caution": "Some of these results are doubtful; see the notes after them.", "values": {"has_imaginary_modes": false, "highest_frequency_cm-1": 3647, "optical_frequencies_at_gamma_cm-1": [62, 73, 80, 86, 92, 98, 111, 115, 122, 123, 133, 149, 153, 161, 163, 180, 183, 201, 213, 241, 242, 272, 277, 281, 291, 334, 336, 348, 364, 388, 393, 401, 403, 429, 429, 440, 444, 455, 467, 499, 504, 533, 544, 548, 553, 570, 572, 607, 616, 656, 661, 663, 679, 732, 744, 790, 792, 810, 813, 844, 845, 871, 878, 906, 910, 926, 934, 942, 942, 960, 1001, 1016, 1017, 1110, 1131, 1216, 1221, 1232, 1243, 1258, 1269, 1348, 1355, 1415, 1423, 1492, 1505, 1618, 1648, 1673, 1675, 1677, 1683, 2799, 2916, 2938, 2940, 3173, 3174, 3189, 3190, 3277, 3278, 3639, 3644], "highest_longitudinal_frequency_at_gamma_cm-1": 3647, "frequencies_at_zone_boundary_cm-1": {"q = (0, 0, 1/2)": [27, 30, 35, 47, 62, 69, 92, 102, 102, 110, 120, 120, 121, 130, 151, 153, 160, 168, 175, 186, 201, 213, 237, 249, 272, 279, 281, 291, 335, 335, 350, 371, 393, 395, 396, 404, 426, 436, 438, 451, 454, 470, 498, 500, 540, 540, 558, 564, 575, 575, 602, 618, 657, 661, 667, 680, 735, 744, 792, 794, 812, 813, 845, 848, 871, 881, 910, 912, 929, 934, 943, 946, 960, 1010, 1017, 1019, 1131, 1135, 1216, 1221, 1241, 1242, 1265, 1269, 1348, 1356, 1415, 1423, 1494, 1505, 1619, 1650, 1674, 1675, 1677, 1684, 2799, 2938, 2940, 2947, 3173, 3174, 3190, 3190, 3278, 3278, 3644, 3644], "q = (1/2, 0, 1/2)": [46, 54, 66, 74, 77, 85, 86, 102, 105, 110, 117, 128, 132, 141, 147, 156, 166, 177, 177, 187, 208, 210, 220, 228, 266, 272, 277, 289, 334, 343, 347, 354, 372, 387, 404, 405, 417, 438, 449, 451, 460, 476, 498, 507, 535, 541, 546, 571, 586, 591, 601, 607, 642, 664, 674, 681, 729, 744, 794, 796, 811, 811, 842, 843, 866, 878, 902, 904, 934, 936, 959, 960, 961, 1002, 1014, 1017, 1106, 1135, 1212, 1215, 1229, 1242, 1274, 1280, 1350, 1370, 1421, 1421, 1486, 1508, 1614, 1648, 1674, 1675, 1679, 1686, 2799, 2926, 2940, 2940, 3174, 3174, 3212, 3224, 3277, 3278, 3640, 3642], "q = (1/2, 0, 0)": [48, 55, 57, 72, 76, 77, 95, 105, 106, 116, 120, 125, 136, 137, 146, 157, 163, 170, 175, 191, 210, 210, 220, 230, 264, 272, 280, 288, 334, 343, 347, 355, 370, 390, 400, 403, 423, 438, 450, 450, 463, 477, 487, 504, 537, 544, 558, 566, 584, 593, 596, 608, 647, 659, 674, 683, 731, 744, 794, 796, 811, 811, 842, 842, 868, 878, 902, 903, 934, 936, 959, 960, 962, 1004, 1015, 1016, 1105, 1135, 1212, 1215, 1229, 1243, 1274, 1280, 1350, 1370, 1421, 1421, 1486, 1508, 1614, 1648, 1675, 1675, 1677, 1688, 2799, 2926, 2937, 2943, 3174, 3174, 3210, 3227, 3278, 3278, 3640, 3641], "q = (1/2, 1/2, 1/2)": [50, 71, 73, 82, 92, 99, 105, 110, 111, 115, 117, 121, 130, 140, 147, 149, 166, 171, 183, 191, 199, 207, 242, 244, 260, 277, 283, 297, 329, 332, 343, 355, 376, 389, 393, 414, 424, 424, 439, 449, 457, 482, 500, 505, 520, 533, 547, 558, 565, 582, 616, 618, 649, 654, 669, 680, 733, 745, 791, 792, 809, 813, 841, 842, 868, 880, 899, 905, 930, 935, 952, 954, 971, 995, 1010, 1011, 1108, 1111, 1205, 1222, 1239, 1241, 1286, 1299, 1350, 1375, 1414, 1418, 1484, 1519, 1624, 1656, 1669, 1672, 1687, 1698, 2802, 2894, 2967, 2982, 3173, 3174, 3197, 3202, 3278, 3278, 3639, 3640], "q = (1/2, 1/2, 0)": [50, 70, 77, 82, 88, 91, 102, 110, 113, 120, 123, 126, 133, 138, 146, 153, 153, 176, 182, 185, 205, 206, 242, 243, 259, 277, 289, 291, 330, 340, 344, 344, 376, 389, 394, 410, 424, 424, 442, 454, 456, 479, 497, 498, 521, 544, 550, 558, 565, 574, 616, 619, 650, 655, 663, 682, 735, 744, 789, 792, 809, 813, 842, 842, 867, 881, 900, 903, 931, 935, 952, 953, 971, 995, 1009, 1012, 1108, 1111, 1205, 1222, 1238, 1241, 1286, 1299, 1350, 1375, 1414, 1418, 1484, 1520, 1624, 1656, 1668, 1676, 1684, 1699, 2802, 2893, 2968, 2981, 3173, 3174, 3197, 3202, 3278, 3278, 3639, 3640], "q = (0, 1/2, 1/2)": [50, 75, 76, 77, 84, 84, 105, 107, 111, 119, 135, 135, 144, 144, 155, 157, 163, 170, 170, 176, 201, 217, 220, 224, 258, 278, 279, 300, 333, 347, 352, 360, 376, 389, 402, 403, 422, 426, 440, 448, 454, 478, 494, 497, 518, 533, 546, 563, 575, 586, 614, 614, 661, 664, 671, 685, 733, 745, 786, 790, 808, 813, 840, 848, 866, 881, 905, 911, 924, 934, 939, 940, 964, 995, 1010, 1012, 1110, 1111, 1222, 1231, 1235, 1243, 1269, 1303, 1353, 1355, 1415, 1418, 1476, 1517, 1625, 1671, 1675, 1675, 1680, 1717, 2800, 2898, 2983, 3017, 3174, 3174, 3185, 3186, 3278, 3278, 3640, 3642], "q = (0, 1/2, 0)": [51, 70, 72, 81, 82, 98, 101, 109, 114, 116, 126, 127, 144, 148, 155, 156, 162, 173, 178, 178, 198, 215, 222, 223, 259, 267, 293, 295, 334, 342, 358, 359, 374, 387, 397, 417, 421, 427, 438, 441, 451, 480, 494, 502, 519, 528, 546, 558, 580, 585, 610, 619, 661, 665, 671, 684, 733, 744, 786, 790, 809, 813, 841, 847, 867, 880, 905, 911, 924, 934, 939, 940, 964, 995, 1010, 1013, 1110, 1111, 1222, 1232, 1236, 1241, 1269, 1303, 1354, 1354, 1415, 1418, 1476, 1517, 1625, 1672, 1673, 1677, 1679, 1718, 2800, 2898, 2987, 3013, 3174, 3174, 3185, 3187, 3278, 3278, 3640, 3642]}, "dispersion_cm-1": {"(ζ, 0, 0)": {"ζ = 0": [0, 0, 0, 62, 73, 81, 86, 92, 98, 111, 115, 123, 123, 133, 149, 153, 163, "…", 3219, 3277, 3278, 3640, 3644], "ζ = 1/4*": [43, 44, 50, 67, 73, 77, 88, 95, 108, 109, 119, 124, 127, 131, 148, "…", 3224, 3277, 3278, 3640, 3642], "ζ = 1/2": [48, 55, 57, 72, 76, 77, 95, 105, 106, 116, 120, 125, 136, 137, 146, "…", 3227, 3277, 3278, 3640, 3641]}, "(0, ζ, 0)": {"ζ = 0": [0, 0, 0, 62, 73, 80, 86, 92, 98, 111, 115, 122, 123, 133, 149, 153, 161, "…", 3190, 3277, 3278, 3641, 3644], "ζ = 1/4*": [29, 45, 59, 76, 81, 91, 100, 100, 111, 114, 116, 121, 126, 129, 150, "…", 3188, 3277, 3278, 3641, 3643], "ζ = 1/2": [51, 70, 72, 81, 82, 97, 101, 109, 114, 116, 126, 127, 144, 148, 155, "…", 3187, 3278, 3278, 3640, 3642]}, "(0, 0, ζ)": {"ζ = 0": [0, 0, 0, 62, 74, 85, 86, 92, 101, 111, 115, 122, 123, 133, 150, 153, 161, "…", 3191, 3277, 3278, 3644, 3644], "ζ = 1/4*": [16, 20, 23, 54, 70, 76, 88, 96, 105, 110, 117, 121, 123, 131, 151, "…", 3191, 3277, 3278, 3644, 3644], "ζ = 1/2": [27, 30, 35, 47, 62, 69, 91, 102, 102, 110, 120, 120, 121, 130, 151, "…", 3190, 3190, 3277, 3278, 3644, 3644]}}, "density_of_states": {"bin_width_cm-1": 200, "percent_of_modes": [19, 13, 14, 9, 13, 4, 7, 4, 6, 0, 0, 0, 0, 0, 3, 3, 3, 0, 2]}, "mean_frequency_cm-1": 948, "mean_frequency_by_element_cm-1": {"Li": 419, "H": 1644, "C": 882, "P": 632, "O": 500}, "debye_temperature_of_the_mean_frequency_K": 1818, "widest_gap_cm-1": 1081, "branch_groups": [{"branches": 24, "range_cm-1": [0, 251], "kinetic_energy_percent": {"O": 70, "C": 16}}, {"branches": 4, "range_cm-1": [257, 308], "kinetic_energy_percent": {"O": 73, "C": 12}}, {"branches": 16, "range_cm-1": [329, 510], "kinetic_energy_percent": {"O": 45, "Li": 25, "C": 15}}, {"branches": 8, "range_cm-1": [517, 623], "kinetic_energy_percent": {"O": 46, "H": 26, "Li": 12, "P": 10}}, {"branches": 4, "range_cm-1": [642, 685], "kinetic_energy_percent": {"H": 50, "O": 29, "C": 15}}, {"branches": 1, "range_cm-1": [729, 736], "kinetic_energy_percent": {"H": 59, "C": 22, "O": 14}}, {"branches": 1, "range_cm-1": [742, 745], "kinetic_energy_percent": {"H": 54, "C": 24, "O": 15}}, {"branches": 2, "range_cm-1": [786, 798], "kinetic_energy_percent": {"O": 46, "C": 29, "H": 13, "P": 12}}, {"branches": 2, "range_cm-1": [808, 815], "kinetic_energy_percent": {"C": 63, "H": 27}}, {"branches": 2, "range_cm-1": [840, 849], "kinetic_energy_percent": {"H": 88}}, {"branches": 2, "range_cm-1": [866, 883], "kinetic_energy_percent": {"O": 48, "C": 25, "H": 24}}, {"branches": 2, "range_cm-1": [899, 913], "kinetic_energy_percent": {"H": 87}}, {"branches": 5, "range_cm-1": [924, 971], "kinetic_energy_percent": {"H": 52, "O": 30}}, {"branches": 3, "range_cm-1": [995, 1029], "kinetic_energy_percent": {"H": 55, "O": 32, "C": 12}}, {"branches": 2, "range_cm-1": [1105, 1145], "kinetic_energy_percent": {"O": 66, "P": 30}}, {"branches": 6, "range_cm-1": [1205, 1303], "kinetic_energy_percent": {"H": 35, "O": 33, "C": 17, "P": 16}}, {"branches": 2, "range_cm-1": [1347, 1375], "kinetic_energy_percent": {"C": 42, "H": 42, "O": 17}}, {"branches": 2, "range_cm-1": [1414, 1424], "kinetic_energy_percent": {"H": 79, "C": 18}}, {"branches": 1, "range_cm-1": [1476, 1498], "kinetic_energy_percent": {"C": 50, "H": 41}}, {"branches": 1, "range_cm-1": [1505, 1520], "kinetic_energy_percent": {"C": 45, "H": 36, "O": 19}}, {"branches": 1, "range_cm-1": [1614, 1625], "kinetic_energy_percent": {"C": 57, "H": 23, "O": 19}}, {"branches": 5, "range_cm-1": [1647, 1718], "kinetic_energy_percent": {"C": 49, "H": 42}}, {"branches": 1, "range_cm-1": [2799, 2802], "kinetic_energy_percent": {"H": 91}}, {"branches": 3, "range_cm-1": [2893, 3018], "kinetic_energy_percent": {"H": 93}}, {"branches": 2, "range_cm-1": [3173, 3176], "kinetic_energy_percent": {"H": 94}}, {"branches": 2, "range_cm-1": [3185, 3227], "kinetic_energy_percent": {"H": 94}}, {"branches": 2, "range_cm-1": [3277, 3279], "kinetic_energy_percent": {"H": 89, "C": 11}}, {"branches": 2, "range_cm-1": [3639, 3647], "kinetic_energy_percent": {"H": 94}}], "zero_point_energy_meV_per_atom": 176.3, "vibrational_free_energy_meV_per_atom": {"50 K": 176, "100 K": 175, "200 K": 169, "298 K": 159, "600 K": 104, "1000 K": -10}, "vibrational_entropy_J_per_K_mol_atoms": {"50 K": 1.1, "100 K": 3.5, "200 K": 8.1, "298 K": 12.1, "600 K": 22.3, "1000 K": 32.1}, "isochoric_heat_capacity_J_per_K_mol_atoms": {"50 K": 2.2, "100 K": 4.8, "200 K": 8.7, "298 K": 11.8, "600 K": 17.4, "1000 K": 20.6}, "isochoric_specific_heat_at_298_K_J_per_g_K": 1.1, "mean_on_site_force_constant_N_per_m": {"Li": 79, "H": 232, "C": 843, "P": 1056, "O": 460}, "rms_displacement_along_one_axis_at_298_K_Å": {"Li": 0.143, "H": 0.198, "C": 0.143, "P": 0.115, "O": 0.153}, "rms_displacement_along_one_axis_at_0_K_Å": {"Li": 0.085, "H": 0.138, "C": 0.066, "P": 0.048, "O": 0.071}, "rms_displacement_by_axis_at_298_K_Å": {"Li": {"a": 0.139, "b": 0.123, "c": 0.161}, "H": {"a": 0.196, "b": 0.184, "c": 0.21}, "C": {"a": 0.145, "b": 0.139, "c": 0.144}, "P": {"a": 0.112, "b": 0.101, "c": 0.131}, "O": {"a": 0.153, "b": 0.132, "c": 0.172}}}, "structure": {"cell": {"a": 5.178, "b": 5.524, "c": 11.617, "alpha": 95.1, "beta": 90.42, "gamma": 94.99}, "sites": [["Li", "2i", 0.0142, 0.1772, 0.4304], ["H", "2i", 0.0054, 0.9025, 0.8929], ["H", "2i", 0.2663, 0.0656, 0.2077], ["H", "2i", 0.2588, 0.7154, 0.74], ["H", "2i", 0.4028, 0.071, 0.6802], ["H", "2i", 0.4428, 0.6988, 0.6339], ["H", "2i", 0.493, 0.2937, 0.0078], ["C", "2i", -0.0026, 0.2464, 0.8332], ["C", "2i", 0.0946, 0.9847, 0.1606], ["C", "2i", 0.228, 0.358, 0.9009], ["P", "2i", 0.2662, 0.6612, 0.3514], ["O", "2i", 0.103, 0.588, 0.2308], ["O", "2i", 0.1412, 0.8593, 0.4205], ["O", "2i", 0.2778, 0.4206, 0.4], ["O", "2i", 0.292, 0.5796, 0.9042], ["O", "2i", 0.298, 0.7871, 0.6679], ["O", "2i", 0.3496, 0.2056, 0.9563], ["O", "2i", 0.4544, 0.2511, 0.6873]], "relaxed_in": "r²SCAN+rVV10", "starting_structure": "a measured one from the Crystallography Open Database"}, "ground_state": {"method": "r²SCAN+rVV10", "program": "dft", "energy_above_hull_meV_per_atom": 126, "magnetic_order": "none"}, "notes_on_the_results": {"notes": ["The zone's boundary is listed only where a wave doubles the cell. The softest mode there has 59% of its kinetic energy on O, 21% on P and 11% on C.", "The displacements are rough, since they rest on long waves that slide layers, chains or molecules past one another."]}, "run_times": {"this_property": ["r²SCAN+rVV10 single point, 487 runs: from 5 s (36 atoms, 32 k-points) to 39 s (72 atoms, 16 k-points) on 16 vCPUs, summing to 1.8 h.", "r²SCAN DFPT permittivity and Born charges with their ground state (36 atoms, 32 k-points, further k-points of its own for the field's response): 10 s on 16 vCPUs (AMD EPYC).", "phonopy, phonon spectrum and thermal properties from given force constants (36 atoms): 25 s on 4 vCPUs (AMD EPYC).", "phonopy, phonon density of states from given force constants (36 atoms): 9 s on 4 vCPUs (AMD EPYC).", "phonopy, phonon dispersion from given force constants (36 atoms): 2 s on 4 vCPUs (AMD EPYC).", "Together these used 29 vCPU-hours."]}}